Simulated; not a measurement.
{"formula": "Cu3TaNbO8", "space_group": "P1", "property": "magnetic ground state among collinear orders", "method": {"name": "r²SCAN+U (U = 3 eV on Cu)", "program": "dft", "known_error": "It can choose the wrong order, or give one to a crystal that really has none, and on three antiferromagnets of divalent Cu in our tests, r²SCAN with a U made the strongest coupling 1.3 to 1.9 times the measured one. Its competing phases and elements may have used any of our builds. Put on one zero, their energies agreed within 0.13 meV per atom in nine of ten, but about one magnetic run in fifty ended in another state."}, "notes": ["The moments are spins alone, and a site's is that within a sphere whose radius is about 0.4 of its atom's shortest bond.", "A label such as Cu1 counts that element's sites, in the structure's order.", "The values with spin–orbit coupling rest on a further run, with no atom moved and the spins started along c. All the others leave it out.", "In our tests on ten oxides and oxychlorides of divalent Cu, the gap in r²SCAN with a U missed measured ones by 0.4 eV on average, and was from 1.0 too narrow to 0.4 too wide."], "caution": "Some of these results are doubtful; see the notes after them.", "values": {"magnetic_order": "antiferromagnetic", "kind_of_order_is_decided_in_this_method": true, "net_moment_μB_per_formula_unit": 0.0, "site_moments_μB": {"Cu1": [0.71, -0.71], "Cu2": [0.71, -0.71], "Cu3": [0.71, -0.71], "O1": [0.06, -0.06], "O2": [0.09, -0.09], "O3": [0.14, -0.14], "O4": [0.04, -0.04], "O5": [0.04, -0.04], "O6": [0.14, -0.14], "O7": [0.09, -0.09], "O8": [0.05, -0.05]}, "with_spin_orbit": {"sizes_of_spin_moments_μB": {"Cu": 0.71}}, "without_it_on_the_same_k_points": {"sizes_of_spin_moments_μB": {"Cu": 0.71}}, "list_of_orders": [{"order": "the ground state's order (spins opposed in none of the Cu1–Cu3 pairs at 2.91 Å, all of the Cu1–Cu2 pairs at 3.08 Å, all at 3.11 Å and none of the Cu2–Cu3 pairs at 4.51 Å)", "energy_meV_per_magnetic_atom": -6.1}, {"order": "spins opposed in none of the Cu1–Cu3 pairs at 2.91 Å, none of the Cu1–Cu2 pairs at 3.08 Å, all at 3.11 Å and none of the Cu2–Cu3 pairs at 4.51 Å", "energy_meV_per_magnetic_atom": -5.6}, {"order": "spins opposed in none of the Cu1–Cu3 pairs at 2.91 Å, none of the Cu1–Cu2 pairs at 3.08 Å, all at 3.11 Å and all of the Cu2–Cu3 pairs at 4.51 Å", "energy_meV_per_magnetic_atom": -5.4}, {"order": "spins opposed in all of the Cu1–Cu3 pairs at 2.91 Å, none of the Cu1–Cu2 pairs at 3.08 Å, none at 3.11 Å and all of the Cu2–Cu3 pairs at 4.51 Å", "energy_meV_per_magnetic_atom": -4.2}, {"order": "parallel spins", "energy_meV_per_magnetic_atom": 0}]}, "structure": {"cell": {"a": 5.195, "b": 5.472, "c": 6.019, "alpha": 73.27, "beta": 83.02, "gamma": 66.13}, "sites": [["Cu", "1a", 0, 0, 0], ["Cu", "1a", 0.0803, 0.8533, 0.5279], ["Cu", "1a", 0.5393, 0.9269, 0.7649], ["Ta", "1a", 0.317, 0.3888, 0.1139], ["Nb", "1a", 0.7619, 0.4645, 0.4178], ["O", "1a", 0.1785, 0.1872, 0.3966], ["O", "1a", 0.2762, 0.1834, 0.9326], ["O", "1a", 0.301, 0.7233, 0.8651], ["O", "1a", 0.3687, 0.6122, 0.3603], ["O", "1a", 0.7111, 0.2358, 0.1673], ["O", "1a", 0.7798, 0.1282, 0.664], ["O", "1a", 0.8039, 0.6698, 0.5963], ["O", "1a", 0.9029, 0.6618, 0.1338]], "relaxed_in": "r²SCAN+U (U = 3 eV on Cu)", "starting_structure": "a calculated one from the Materials Project"}, "ground_state": {"method": "r²SCAN+U", "program": "dft", "energy_above_hull_meV_per_atom": 20}, "notes_on_the_results": {"notes": ["By their coarse meshes of k-points, the list's energies can be several meV off.", "Spins are parallel out to 2.92 Å, and opposed in all of the Cu1–Cu2 pairs at 3.08 Å and in all at 3.11 Å.", "This is the lowest state found from 33 collinear starts. The list's distances and energies, per Cu, are from rougher runs with fewer k-points, on the structure relaxed from parallel spins. With the full k-points, and relaxed only where that promised a gain, this state lies 6.1 meV per Cu below parallel spins. Relaxing this order promised next to no gain, so its structure is the one to which the parallel start relaxed. The list leaves out further states, from −5.3 up.", "The electrons with a U may settle in several states, and this is the lowest that a search found in this cell."]}}